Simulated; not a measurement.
{"fragment": "cyclo[CCH2CH2CHCHCH2CH2CH]", "formula": "C8H11", "covered_by": "O*, 16 in the cell, or 15.0 a nm²", "face": "Rh(211)", "about": "Part of a network of reactions for the thermal atomic layer deposition of Rh on itself. The slab was cut from the crystal at rev-vdW-DF2's lattice (a = 3.811 Å), and is 8.4 Å thick, with its lowest 50% of atoms held. It has (111) terraces three atoms wide, between (100) steps. In rev-vdW-DF2's tests of this slab with Cl, CO and an adatom, a finer k-mesh than the energies' moved an energy of adsorption by up to 0.02 eV (1.3%), a wider cell (where the site was the same) by 0.006 eV (0.4%), and more held layers by 0.03 eV (1.7%), where the percentages are of those energies' mean size. The clean slab has no moment in rev-vdW-DF2, but r²SCAN+rVV10 has a magnetic state that is 2 meV an atom lower, which isn't used.", "method": "Plane-wave PAW DFT in our DFT code. rev-vdW-DF2 made the structures and vibrations, from starts that learned potentials proposed, and r²SCAN+rVV10, optB88-vdW and RPBE are single points on those structures. optB88-vdW is close kin to rev-vdW-DF2, so their agreement shows little. RPBE has no dispersion, so it binds large fragments too weakly, to the slab and to each other. A star marks what is adsorbed. Energies are electronic, with no zero-point energy unless they say so. PET-MAD ran with D3 dispersion. The slab is Rh72, with its lowest 36 atoms held, in a cell of 1.07 nm² by 27.5 Å, with a dipole correction. Its k-mesh is 2×2 shifted for structures and 3×3 for energies, which are extrapolated from a Gaussian smearing of 0.2 eV. Each energy had a search for lower electronic states. rev-vdW-DF2's also tested for a magnet, and the other methods have spin only where it found one. In a bond or a structure the slab's atoms are marked (s) and the layer's (l), and z is from the slab's highest atom under the layer alone. Atoms count as bonded within 1.22 times the sum of their covalent radii plus 0.1 Å, and hollows of different stacking aren't told apart. Wavenumbers are with the slab held still, so by the reduced mass the stretch of a bond to one of its atoms is too low, by up to about half where that atom is much the lighter. The layer is held still too, so the stretch of a heavy atom's bond to one of its light atoms can be several times too low. The layer's copies are spectators, and whatever the equation names is added to them. Every structure has that same count, which stay whole on the slab but are arranged anew, and its energy is taken against the layer alone, as its own search arranged it, which needn't be the lowest way. What is added can squeeze the spectators into the rest of a small cell, which can cost more than on a wide face at this coverage. Only a metal atom that is added, bare or in a complex, may bond to spectators, and not if one of its ligands is their like. Any other bond to one counts as another species, and so as another step. Whether such a layer would form, or last at a process's temperature, isn't tested here.", "the_layer_alone_in_rev-vdW-DF2": {"copies_by_their_bonds": {"O to 3 Rh": 10, "O to 2 Rh": 4, "O to 4 Rh": 2}}, "known_errors": ["Against 9 binding energies of H, O and small molecules on Ru, Rh and Ir, derived from measurements, the mean absolute error was 0.33 eV (29% of the mean size) in rev-vdW-DF2, 0.49 (43%) in r²SCAN+rVV10, 0.33 (29%) in optB88-vdW and 0.29 (25%) in RPBE. In rev-vdW-DF2, all of them were too strong. RPBE's error is mostly that of NH₃ and two alkanes, which it binds too weakly or not at all. In rev-vdW-DF2, 7 differences between them of over 0.2 eV (0.61 on average) were 25% off, and 100% had the right sign. So rev-vdW-DF2 missed our pass mark (0.2 eV and 25%, with differences under 50% off and 85% right in sign). Trends between faces are barely tested. No measured case had a halogen, a precursor or a large ligand, or was on Mo or a compound.", "That check is of clean faces. Among spectators only two values were checked, water's binding among O on Ru and CO's barrier to burning among O on Rh (with 0.44 of a layer, against the measured 0.5), and the mean absolute error was 0.18 eV (20% of the mean size) in rev-vdW-DF2, 0.33 (37%) in r²SCAN+rVV10, 0.18 (21%) in optB88-vdW and 0.27 (30%) in RPBE. These are too few for a pass.", "A lower arrangement may exist. A fragment that is no step's reactant has seldom had such a start.", "Of 161 random states and tops on covered faces, a search twice as long from another seed found one lower by over 0.1 eV for 29 (18%), by 1.12 eV at most, and only a higher one for 25. It found one for 1 of the 2 that had none.", "In 14 random cases with no spin in the narrower cells, VASP's r²SCAN+rVV10 gave the saddles' heights over their two ends within 0.008 eV of this program's on average (1.0% of their mean size), and 0.04 eV at worst."], "search": "The learned potential PET-MAD relaxed 124 starts, and then 96 changes to the lowest. Some were set aside, as two spectators came within bonding distance (73 starts); it bonded to a spectator (18 starts); one of the slab's atoms left its site (15 starts); it broke up (4 starts); a spectator rose out of contact with the slab (1 start). Another learned potential relaxed the lowest again. DFT relaxed 5 of the proposed structures.", "reaction": "8 CH4(g) → cyclo[CCH2CH2CHCHCH2CH2CH]* + 10.5 H2(g)", "its_energy_eV": {"covered": {"rev-vdW-DF2": 7.81, "r²SCAN+rVV10": 8.67, "optB88-vdW": 7.44, "RPBE": 9.93, "range": "2.49 eV, 29% of their mean size (1.23 eV without RPBE)", "signs": "agree"}, "clean": {"rev-vdW-DF2": 5.8, "r²SCAN+rVV10": 6.42, "optB88-vdW": 5.9, "RPBE": 8.79}}, "rise_from_the_clean_face_eV": {"rev-vdW-DF2": 2.01, "r²SCAN+rVV10": 2.26, "optB88-vdW": 1.54, "RPBE": 1.15, "range": "1.11 eV, 64% of their mean size (0.72 eV without RPBE)", "signs": "agree"}, "in_rev-vdW-DF2": {"bonded": "C to 2 Rh; C to 1 Rh", "bonded_on_the_clean_face": "C to 2 Rh (×3); H to 1 Rh (×2); C to 1 Rh", "bonds_to_the_slab_Å": {"C1–Rh(s)": [2.04, 2.08], "C2–Rh(s)": [2.21]}, "own_bonds_Å": {"C1–C2": 1.41, "C2–C4": 1.52, "C4–C7": 1.56, "C7–C10": 1.51, "C10–C12": 1.34, "C12–C14": 1.51, "C1–C17": 1.5, "C14–C17": 1.55}, "bader_charge_e": 0.27, "bader_charges_e": {"C1": -0.15, "C2": -0.04, "C4": 0.04, "C7": 0.05, "C10": -0.04, "C12": -0.03, "C14": 0.04, "C17": 0.05}, "work_function_eV": {"the_layer_alone": 6.7, "with_it": 5.49}, "wavenumbers_cm-1": "46 57 96 120 158 196 208 258 305 353 369 437 511 580 605 671 716 802 814 836 863 879 912 958 962 986 1006 1051 1066 1139 1160 1186 1196 1242 1270 1280 1292 1313 1333 1379 1406 1411 1419 1438 1458 1642 2916 2951 2955 2962 2985 2986 3006 3022 3043 3045 3064", "to_the_nearest_spectators_Å": ["H3–O(l) 2.37", "H19–O(l) 2.66", "C1–O(l) 2.68"], "structure_Å": "C1 0.00 0.00 1.69; C2 -0.44 -1.11 2.44; H3 -1.40 -1.56 2.19; C4 0.12 -1.49 3.80; H5 1.17 -1.81 3.71; H6 -0.45 -2.36 4.15; C7 0.03 -0.33 4.84; H8 0.98 0.22 4.86; H9 -0.07 -0.79 5.84; C10 -1.10 0.63 4.59; H11 -2.05 0.41 5.10; C12 -1.04 1.70 3.79; H13 -1.94 2.32 3.69; C14 0.15 2.15 2.98; H15 0.87 2.70 3.61; H16 -0.20 2.87 2.22; C17 0.93 1.03 2.25; H18 1.62 0.51 2.93; H19 1.56 1.48 1.47; Rh(s) -1.03 0.42 -0.01; Rh(s) 0.71 -1.64 0.63; O(l) -2.55 -0.82 0.25; O(l) 3.63 2.54 0.19; O(l) 0.66 1.34 -0.53"}, "doubts": ["Some of these results are doubtful; see the notes after them."], "notes_on_the_results": {"doubts": ["cyclo[CCH2CH2CHCHCH2CH2CH]*, with the layer, moves an atom of the slab by about 1.39 Å, so it doesn't simply lie on the face as that was cut."]}, "run_times": ["a search for a fragment's layers with the learned potential PET-MAD (97 atoms): 5,657 s on 16 vCPUs (AMD EPYC).", "anneals by molecular dynamics, and relaxations with a learned potential, and not DFT (88 atoms): 49 s on one shared H100.", "relaxations with a learned potential, and not DFT, 2 runs (88 to 107 atoms): 1 to 3 s each on one shared H100.", "rev-vdW-DF2 relaxation of a slab in our DFT code, 10 runs (88 to 107 atoms): 73 to 431 s each on 16 vCPUs (AMD EPYC, Intel Xeon).", "rev-vdW-DF2 single point on a slab in our DFT code, with a search for lower electronic states, 4 runs (88 to 107 atoms): 38 to 1,389 s each on 16 vCPUs (AMD EPYC, Intel Xeon).", "a search for a fragment's poses with the learned potential PET-MAD (91 atoms): 694 s on 16 vCPUs (AMD EPYC).", "a search for a fragment's poses among spectators with the learned potential PET-MAD (107 atoms): 1,000 s on 16 vCPUs (AMD EPYC).", "r²SCAN+rVV10 single point on a slab in our DFT code, with a search for lower electronic states, 2 runs (88 to 107 atoms): 198 to 275 s each on 16 vCPUs (AMD EPYC).", "optB88-vdW single point on a slab in our DFT code, with a search for lower electronic states, 2 runs (88 to 107 atoms): 54 to 179 s each on 16 vCPUs (AMD EPYC, Intel Xeon).", "RPBE single point on a slab in our DFT code, with a search for lower electronic states, 2 runs (88 to 107 atoms): 39 to 103 s each on 16 vCPUs (AMD EPYC, Intel Xeon).", "rev-vdW-DF2 force constants of an adsorbate by finite differences in our DFT code, 4 runs (107 atoms): 662 to 1,197 s each on 16 vCPUs (AMD EPYC, Intel Xeon)."]}